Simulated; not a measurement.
{"formula": "CuMnTaO6", "space_group": "P4_2nm", "property": "magnetic ground state among collinear orders", "method": {"name": "r²SCAN+U (U = 1.7 eV on Mn)", "program": "dft", "known_error": "On oxides and halides with a U in our tests, it told rightly whether a magnet has a net moment or is an antiferromagnet in 158 of 184, missed measured ordered moments by 0.3 μB on average, and gave an order to 10 of 11 that really have none. Its competing phases and elements may have used any of our builds. Put on one zero, their energies agreed within 0.13 meV per atom in nine of ten, but about one magnetic run in fifty ended in another state."}, "notes": ["The moments are spins alone, and a site's is that within a sphere whose radius is about 0.4 of its atom's shortest bond.", "A label such as O1 counts that element's sites, in the structure's order.", "The values with spin–orbit coupling rest on a further run, with no atom moved and the spins started along c. All the others leave it out.", "r²SCAN binds monovalent Cu in oxides too weakly against divalent Cu and the metal, by about 0.1 eV for each Cu atom in our test against measurement. So it makes Cu₂O unstable against CuO and Cu, though the real one is stable."], "caution": "Some of these results are doubtful; see the notes after them.", "structure": {"cell": {"a": 4.555, "c": 8.892}, "sites": [["Cu", "2a", 0, 0, 0], ["Mn", "2a", 0, 0, 0.3328], ["Ta", "2a", 0, 0, 0.6686], ["O", "4c", 0.193, 0.193, 0.4958], ["O", "4c", 0.1905, 0.1905, 0.1723], ["O", "4c", 0.2058, 0.2058, 0.8302]], "relaxed_in": "r²SCAN+U (U = 1.7 eV on Mn)", "starting_structure": "a calculated one from the Alexandria database"}, "values": {"magnetic_order": "antiferromagnetic", "kind_of_order_is_decided_in_this_method": true, "net_moment_μB_per_formula_unit": 0.0, "site_moments_μB": {"Cu": [1.0, -1.0], "Mn": [2.57, -2.57], "O1": [0.09, -0.09], "O2": [0.14, -0.14], "O3": [0.11, -0.11]}, "with_spin_orbit": {"sizes_of_spin_moments_μB": {"Cu": 1.0, "Mn": 2.57}}, "without_it_on_the_same_k_points": {"sizes_of_spin_moments_μB": {"Cu": 1.0, "Mn": 2.57}}, "list_of_orders": [{"order": "the ground state's order (spins opposed in all of the Cu–Mn pairs at 2.96 Å, half at 3.55 Å, half of the Cu–Cu pairs at 4.56 Å and none of the Cu–Mn pairs at 5.93 Å)", "energy_meV_per_magnetic_atom": -50}, {"order": "spins opposed in all of the Cu–Mn pairs at 2.96 Å, half at 3.55 Å, half of the Cu–Cu pairs at 4.56 Å and all of the Cu–Mn pairs at 5.93 Å", "energy_meV_per_magnetic_atom": -50}, {"order": "Cu opposed to Mn (spins opposed in all of the Cu–Mn pairs at 2.96 Å, all at 3.55 Å, none of the Cu–Cu pairs at 4.56 Å and all of the Cu–Mn pairs at 5.93 Å)", "energy_meV_per_magnetic_atom": -42}, {"order": "parallel spins", "energy_meV_per_magnetic_atom": 0}]}, "ground_state": {"method": "r²SCAN+U", "program": "dft", "energy_above_hull_meV_per_atom": 54}, "notes_on_the_results": {"notes": ["By their coarse meshes of k-points, the list's energies can be several meV off.", "Spins are opposed in all of the Cu–Mn pairs at 2.96 Å and in half at 3.55 Å. The spins form (101) layers 1.4 to 2.7 Å apart, two up and two down.", "This is the lowest state found from 20 collinear starts. The list's distances and energies, per Cu or Mn atom, are from rougher runs with fewer k-points, on the structure relaxed from parallel spins. With the two compared states relaxed and with the full k-points, this state lies 52 meV per Cu or Mn atom below parallel spins. The list leaves out further states, from −39 up. In the list, the states at −42 and 0 are metals.", "In its magnetic order, a distortion shifts atoms by up to 0.01 Å, which is averaged out in the structure that is given.", "The crystal has moments on Cu, which has no U, and in our tests on such compounds the gap in r²SCAN+U was typically a third of HSE06's."]}}